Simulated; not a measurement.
{"fragment": "Sc", "formula": "Sc", "covered_by": "N*, 14 in the cell, or 12.1 a nm²", "face": "Al₃Sc(111)", "about": "Part of a network of reactions for the thermal atomic layer deposition of Al3Sc on itself. The slab was cut from the crystal at rev-vdW-DF2's lattice (a = 4.094 Å), and is 7.3 Å thick, with its lowest 50% of atoms held and Al and Sc outermost. In rev-vdW-DF2 it had the lowest surface energy of 9 endings of 5 low-index faces that aren't polar, each in its smallest cell, at chemical potentials midway between those of the film's equilibria with its two neighbouring solids. In rev-vdW-DF2's tests of this slab with Cl, CO and an adatom, a finer k-mesh than the energies' moved an energy of adsorption by up to 0.03 eV (2.3%), a wider cell (where the site was the same) by 0.04 eV (2.8%), and more held layers by 0.11 eV (7.6%), where the percentages are of those energies' mean size.", "method": "Plane-wave PAW DFT in our DFT code. rev-vdW-DF2 made the structures and vibrations, from starts that learned potentials proposed, and r²SCAN+rVV10, optB88-vdW and RPBE are single points on those structures. optB88-vdW is close kin to rev-vdW-DF2, so their agreement shows little. RPBE has no dispersion, so it binds large fragments too weakly, to the slab and to each other. A star marks what is adsorbed. Energies are electronic, with no zero-point energy unless they say so. PET-MAD ran with D3 dispersion. The slab is Al48Sc16, with its lowest 32 atoms held, in a cell of 1.16 nm² by 22.5 Å, with a dipole correction. Its k-mesh is 2×2 shifted for structures and 3×3 shifted for energies, which are extrapolated from a Gaussian smearing of 0.2 eV. Each energy had a search for lower electronic states. rev-vdW-DF2's also tested for a magnet, and the other methods have spin only where it found one. In a bond or a structure the slab's atoms are marked (s) and the layer's (l), and z is from the slab's highest atom under the layer alone. Atoms count as bonded within 1.22 times the sum of their covalent radii plus 0.1 Å, and hollows of different stacking aren't told apart. Wavenumbers are with the slab held still, so by the reduced mass the stretch of a bond to one of its atoms is too low, by up to about half where that atom is much the lighter. The layer is held still too, so the stretch of a heavy atom's bond to one of its light atoms can be several times too low. The layer's copies are spectators, and whatever the equation names is added to them. Every structure has that same count, which stay whole on the slab but are arranged anew, and its energy is taken against the layer alone, as its own search arranged it, which needn't be the lowest way. What is added can squeeze the spectators into the rest of a small cell, which can cost more than on a wide face at this coverage. Only a metal atom that is added, bare or in a complex, may bond to spectators, and not if one of its ligands is their like. Any other bond to one counts as another species, and so as another step. Whether such a layer would form, or last at a process's temperature, isn't tested here.", "the_layer_alone_in_rev-vdW-DF2": {"copies_by_their_bonds": {"N to 2 Al and 1 Sc": 7, "N to 3 Al and 1 Sc": 4, "N to 3 Al and 2 Sc": 2, "N to 3 Al": 1}, "copies_under_a_slab_atom": 6, "it_rebuilds_the_face": "It moves atoms of the slab by up to about 1.8 Å."}, "known_errors": ["Against 9 binding energies of H, O and small molecules on Ru, Rh and Ir, derived from measurements, the mean absolute error was 0.33 eV (29% of the mean size) in rev-vdW-DF2, 0.49 (43%) in r²SCAN+rVV10, 0.33 (29%) in optB88-vdW and 0.29 (25%) in RPBE. In rev-vdW-DF2, all of them were too strong. RPBE's error is mostly that of NH₃ and two alkanes, which it binds too weakly or not at all. In rev-vdW-DF2, 7 differences between them of over 0.2 eV (0.61 on average) were 25% off, and 100% had the right sign. So rev-vdW-DF2 missed our pass mark (0.2 eV and 25%, with differences under 50% off and 85% right in sign). Trends between faces are barely tested. No measured case had a halogen, a precursor or a large ligand, or was on Mo or a compound.", "That check is of clean faces. Among spectators only two values were checked, water's binding among O on Ru and CO's barrier to burning among O on Rh (with 0.44 of a layer, against the measured 0.5), and the mean absolute error was 0.18 eV (20% of the mean size) in rev-vdW-DF2, 0.33 (37%) in r²SCAN+rVV10, 0.18 (21%) in optB88-vdW and 0.27 (30%) in RPBE. These are too few for a pass.", "A lower arrangement may exist. A fragment that is no step's reactant has seldom had such a start.", "Of 161 random states and tops on covered faces, a search twice as long from another seed found one lower by over 0.1 eV for 29 (18%), by 1.12 eV at most, and only a higher one for 25. It found one for 1 of the 2 that had none.", "In 14 random cases with no spin in the narrower cells, VASP's r²SCAN+rVV10 gave the saddles' heights over their two ends within 0.008 eV of this program's on average (1.0% of their mean size), and 0.04 eV at worst."], "search": "The learned potential PET-MAD relaxed 64 starts, and then 32 changes to the lowest. Another learned potential relaxed the lowest again. DFT relaxed 4 of the proposed structures.", "reaction": "Sc(solid) → Sc*", "its_energy_eV": {"covered": {"rev-vdW-DF2": -2.08, "r²SCAN+rVV10": -2.28, "optB88-vdW": -2.03, "RPBE": -2.17, "range": "0.25 eV, 12% of their mean size (0.25 eV without RPBE)", "signs": "agree"}, "clean": {"rev-vdW-DF2": 0.43, "r²SCAN+rVV10": 0.4, "optB88-vdW": 0.45, "RPBE": 0.41}}, "rise_from_the_clean_face_eV": {"rev-vdW-DF2": -2.51, "r²SCAN+rVV10": -2.68, "optB88-vdW": -2.47, "RPBE": -2.58, "range": "0.21 eV, 8% of their mean size (0.21 eV without RPBE)", "signs": "agree"}, "in_rev-vdW-DF2": {"bonded": "Sc to 3 Al and 1 Sc; Sc to a spectator's N (×3)", "bonded_on_the_clean_face": "Sc to 3 Al", "bonds_to_the_slab_Å": {"Sc1–Sc(s)": [2.77], "Sc1–Al(s)": [3.33, 3.33, 3.4]}, "bader_charge_e": "not given, as its basins were doubtful", "work_function_eV": {"the_layer_alone": 4.31, "with_it": 3.06}, "wavenumbers_cm-1": "266 284 371", "to_the_nearest_spectators_Å": ["Sc1–N(l) 1.98", "Sc1–N(l) 1.98", "Sc1–N(l) 2.05"], "structure_Å": "Sc1 0.00 0.00 0.86; Sc(s) -0.53 -0.49 -1.81; Al(s) -3.25 -0.19 0.15; Al(s) -1.81 2.44 -0.52; Al(s) 1.27 -2.73 -0.74; N(l) -0.31 1.38 -0.53; N(l) 1.22 -0.94 -0.39; N(l) -1.62 -1.04 0.16"}, "notes_on_the_results": {"doubts": ["Sc*, with the layer, moves an atom of the slab by about 1.9 Å, so it doesn't simply lie on the face as that was cut."]}, "run_times": ["a search for a fragment's layers with the learned potential PET-MAD (84 atoms): 2,096 s on 16 vCPUs (AMD EPYC).", "anneals by molecular dynamics, and relaxations with a learned potential, and not DFT (78 atoms): 78 s on one shared H100.", "relaxations with a learned potential, and not DFT, 2 runs (78 to 79 atoms): 1 to 2 s each on one shared H100.", "rev-vdW-DF2 relaxation of a slab in our DFT code, 9 runs (78 to 79 atoms): 49 to 139 s each on 16 vCPUs (AMD EPYC, Intel Xeon).", "rev-vdW-DF2 single point on a slab in our DFT code, with a search for lower electronic states, 3 runs (78 to 79 atoms): 14 to 316 s each on 16 vCPUs (AMD EPYC, Intel Xeon).", "a search for a fragment's poses with the learned potential PET-MAD (65 atoms): 49 s on 16 vCPUs (AMD EPYC).", "a search for a fragment's poses among spectators with the learned potential PET-MAD (79 atoms): 265 s on 16 vCPUs (AMD EPYC).", "r²SCAN+rVV10 single point on a slab in our DFT code, with a search for lower electronic states, 2 runs (78 to 79 atoms): 102 to 122 s each on 16 vCPUs (AMD EPYC, Intel Xeon).", "optB88-vdW single point on a slab in our DFT code, with a search for lower electronic states, 2 runs (78 to 79 atoms): 35 to 54 s each on 16 vCPUs (AMD EPYC, Intel Xeon).", "RPBE single point on a slab in our DFT code, with a search for lower electronic states, 2 runs (78 to 79 atoms): 28 to 29 s each on 16 vCPUs (AMD EPYC, Intel Xeon).", "rev-vdW-DF2 force constants of an adsorbate by finite differences in our DFT code (79 atoms): 58 s on 16 vCPUs (AMD EPYC)."]}